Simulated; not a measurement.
{"material": "amorphous SiO₂/largely crystalline HfO₂ with an oxide layer of 75% Al and 25% Gd", "family": "dipole layers between amorphous silica and largely crystalline hafnia", "design": {"dopant": "Al", "codopant": "Gd", "share": 25}, "added_cations_1e14_per_cm2": {"Al": 5.44, "Gd": 1.81}, "method": "Learned potentials made this structure. NEP89 quenched the two films, and PET-MAD relaxed them, and then, with every mass set to 25 u, melted the middle of the stack at 5000 K, held it at 3200 K for 4.5 ps, cooled it to 1400 K in 9 ps and then to 100 K, and relaxed it. r²SCAN in VASP at 420 eV (PAW, Γ point, dipole correction) then relaxed it for up to 12 steps, towards 0.12 eV/Å. Atoms tagged 0 stayed where the potentials put them, and those tagged 2 moved as one body. A threshold shift is the vacuum step of a blank, which is the same stack with a layer of HfO₂, less this stack's. The learned potential is poor for open 4f shells, so it melted Y in place of Gd, and only the DFT relaxation tells the two apart. There Gd is trivalent, with its 4f electrons held in the core, so their levels are left out of the gap. Our DFT code has no PAW file of Eu, Gd or Yb with 4f in the core, so VASP calculated these cells. The undoped ones are our DFT code's.", "check_against_measurements": "This method missed its check: for six elements, differences between mean shifts were 0.32 V off, where 0.25 was allowed and predicting no change gives 0.44. That supports a large change's direction, and not its size. The other quantities are unchecked. Measured with Al alone, in other stacks: +40 mV for each 10¹⁴/cm² (Suarez-Segovia et al., IEEE Electron Device Letters), and +0.12 V for 0.56 nm of its oxide (Zheng et al., IEEE Transactions on Electron Devices, 2022). Measured with Gd alone, in other stacks: about −0.35 V from a cap of unknown dose, though +0.11 V without the gate's silicon overlayer (Caraveo-Frescas et al., Applied Physics Letters, 2012).", "limits": "There is no silicon channel, gate metal or fixed charge, and the layer was put at the interface by hand. The potentials have no explicit long-range electrostatics. PET-MAD's energies favour large dipoles more than r²SCAN's do, so it probably exaggerates differences between layers. The slab's free faces can set its gap. The melt's height is fixed by an assumed volume for each oxide, which the added thickness mostly repeats.", "note": "This is one small glass. Its step scatters from glass to glass by 0.6 to 1.2 V, depending on the layer, so only the mean of many is a prediction. A state's shares are of its weight inside VASP's PAW spheres, and another division would give other shares.", "zero_of_the_shifts": "The blank only adds HfO₂ to HfO₂, which should shift nothing, yet its vacuum step lies 0.26 ± 0.05 V from that of the stack with no layer, for an unknown cause. So the zero of these shifts is unsure by about that much, and those from the blank were mostly more negative than the measured ones. This layer's mean shift is negative from the blank and positive from the stack with no layer, so the calculation doesn't show which way it moves a threshold.", "threshold_shift_of_all_cells_V": {"mean": -0.094, "standard_error": 0.076, "cells": 127, "mean_from_the_stack_with_no_layer": 0.171}, "r2SCAN": {"vacuum_step_hafnia_less_silica_eV": -1.264, "slab_gap_eV": 4.377, "highest_filled_state_shares": {"O": 0.92, "Si": 0.0, "Hf": 0.08, "Al": 0.0, "Gd": 0.0}, "lowest_empty_state_shares": {"O": 0.14, "Si": 0.0, "Hf": 0.85, "Al": 0.0, "Gd": 0.0}, "threshold_shift_V": 0.299, "largest_force_left_eV_per_angstrom": 0.116, "dopants": {"Al": {"effective_coordination_number": 3.88, "oxygen_bond_angstrom": 1.767, "share_of_its_oxygens_on_Si": 0.58, "share_of_its_oxygens_on_Hf": 0.32}, "Gd": {"effective_coordination_number": 4.95, "oxygen_bond_angstrom": 2.298, "share_of_its_oxygens_on_Si": 0.6, "share_of_its_oxygens_on_Hf": 0.3}}, "Si_O_Si_bridges": 41, "oxygens_on_one_Si": 14, "O_O_bonds": 0}, "HSE06_on_that_structure": {"slab_gap_eV": 5.466}, "structure_from_the_learned_potentials": {"cell_angstrom": [10.5, 10.5, 29.0], "elements": "O Si Si Si O O O Si O O O O O O O Si O O Si Si O O Si O O Si O O Si O Si O Si O Si O O O Si O O O O O Si Si O O O Si O O O O Si O O Si O O O O O Si O Si O Si Si Si O O O O Hf O O O Hf Hf O Hf O Hf Hf O O Hf O O O O Hf O O O O Hf Hf O O O Hf O O Hf O O O O Hf O Hf Hf O O Hf Hf Hf O O O O O O O O O Hf O O Hf Hf Hf Hf O O O O Hf O O O O O Al O O Al O O O O Gd Al O O O O O Al Gd Al Al", "tags": "00010101100101010011101101110001011110000001000010010101011110101100010112121211111222221212111212222222112122211212121121221211112122121122211111111111111111111111", "positions_angstrom": [[7.743, 0.365, 5.816], [9.655, 6.299, 8.435], [7.18, 1.645, 6.691], [8.725, 6.236, 11.358], [1.966, 5.513, 6.018], [2.89, 3.772, 10.025], [10.245, 7.582, 7.65], [2.319, 9.442, 10.612], [0.961, 10.256, 11.019], [6.762, 8.245, 5.621], [7.498, 1.3, 8.269], [9.329, 1.067, 10.25], [8.402, 5.485, 7.784], [7.126, 2.326, 11.021], [0.429, 5.288, 8.356], [7.356, 0.008, 13.899], [3.124, 0.401, 7.042], [3.268, 7.054, 7.78], [3.481, 7.344, 14.052], [3.565, 4.045, 11.468], [7.809, 4.842, 11.26], [9.973, 4.476, 6.064], [3.616, 6.924, 11.249], [4.283, 7.533, 12.618], [5.882, 6.712, 7.609], [3.612, 9.795, 16.005], [7.844, 7.19, 12.319], [7.18, 10.239, 10.409], [1.796, 0.036, 7.912], [5.55, 1.588, 6.492], [4.544, 6.226, 8.367], [3.537, 9.036, 14.488], [3.195, 3.532, 8.459], [9.026, 6.756, 9.84], [1.176, 2.924, 12.761], [8.33, 0.678, 12.7], [2.254, 0.283, 16.092], [1.057, 1.199, 8.807], [6.973, 10.341, 8.818], [4.412, 6.795, 5.482], [4.245, 4.676, 7.985], [9.366, 8.758, 5.63], [4.045, 2.17, 8.568], [3.05, 5.528, 11.801], [7.913, 9.271, 6.211], [8.308, 4.665, 6.387], [7.144, 5.593, 5.583], [2.264, 9.379, 8.958], [0.84, 1.81, 13.933], [2.872, 6.86, 6.202], [5.365, 10.351, 8.46], [4.586, 6.604, 9.969], [7.734, 9.245, 7.859], [2.348, 7.855, 10.915], [6.051, 6.814, 5.997], [0.665, 2.402, 11.314], [7.751, 3.126, 6.361], [7.982, 0.972, 11.117], [4.938, 0.134, 16.148], [3.471, 10.125, 11.544], [1.952, 6.843, 13.976], [1.903, 3.441, 7.447], [3.412, 8.809, 17.295], [0.908, 4.65, 6.924], [0.343, 4.163, 13.426], [6.809, 3.697, 11.845], [0.64, 10.018, 6.941], [0.274, 8.526, 6.45], [4.538, 0.976, 7.61], [0.421, 1.125, 10.325], [1.712, 7.989, 5.812], [7.534, 1.143, 15.091], [0.807, 0.465, 19.864], [2.237, 5.695, 21.697], [9.93, 2.229, 19.37], [10.21, 2.2, 21.49], [6.108, 7.415, 19.915], [2.238, 9.196, 21.7], [4.73, 2.203, 19.343], [2.173, 3.876, 17.874], [8.813, 0.414, 19.694], [9.984, 5.656, 19.333], [8.795, 3.983, 19.324], [3.703, 9.194, 23.097], [6.368, 0.451, 21.995], [7.483, 2.203, 21.698], [4.955, 5.701, 21.513], [6.368, 7.449, 21.995], [8.856, 7.423, 19.702], [4.998, 0.448, 23.47], [0.96, 9.153, 17.996], [7.813, 3.951, 23.514], [7.379, 7.555, 18.318], [3.33, 2.112, 17.917], [3.584, 3.935, 19.536], [7.48, 9.201, 21.7], [4.37, 6.544, 15.101], [3.703, 2.194, 23.097], [8.96, 2.2, 23.078], [10.252, 7.45, 23.445], [7.812, 0.452, 23.513], [10.208, 5.699, 21.49], [3.702, 5.695, 23.095], [4.955, 9.2, 21.514], [3.641, 1.313, 14.124], [1.994, 0.516, 18.203], [2.555, 7.444, 23.513], [0.78, 2.133, 17.882], [2.555, 3.945, 23.513], [4.998, 7.446, 23.47], [1.123, 0.445, 21.978], [6.081, 2.009, 17.753], [9.983, 9.18, 19.397], [1.123, 3.944, 21.975], [8.544, 2.008, 17.79], [2.555, 0.444, 23.518], [7.394, 3.673, 17.769], [8.96, 5.698, 23.077], [2.074, 7.332, 18.169], [0.821, 3.956, 19.766], [10.253, 3.946, 23.446], [0.876, 7.37, 19.831], [10.25, 0.449, 23.446], [4.998, 3.948, 23.471], [3.553, 7.463, 19.564], [4.956, 2.201, 21.514], [6.095, 0.475, 19.865], [6.125, 9.172, 18.012], [4.724, 9.135, 19.42], [5.958, 4.091, 16.214], [2.238, 2.193, 21.699], [4.686, 5.658, 19.313], [1.122, 7.446, 21.975], [8.959, 9.199, 23.078], [7.388, 0.354, 18.259], [7.482, 5.7, 21.698], [7.904, 9.101, 14.373], [0.774, 5.731, 17.764], [7.813, 7.449, 23.512], [6.368, 3.95, 21.996], [10.208, 9.199, 21.49], [8.714, 3.972, 15.986], [3.556, 0.258, 19.492], [8.545, 5.957, 17.635], [9.63, 6.524, 14.609], [5.678, 5.818, 15.958], [6.112, 3.978, 19.536], [2.335, 3.32, 15.927], [8.084, 7.435, 14.0], [8.598, 9.185, 17.835], [3.278, 5.667, 17.768], [5.87, 6.237, 17.69], [10.21, 6.178, 11.958], [8.997, 2.693, 14.316], [4.118, 10.403, 13.141], [7.22, 6.491, 15.291], [2.764, 3.185, 12.584], [5.84, 0.084, 13.36], [5.18, 3.929, 11.616], [7.14, 3.42, 13.41], [8.746, 5.705, 15.9], [5.457, 2.058, 15.331], [0.474, 5.987, 13.482], [2.216, 1.799, 15.078]]}, "structure_after_r2SCAN": {"cell_angstrom": [10.5, 10.5, 29.0], "elements": "O Si Si Si O O O Si O O O O O O O Si O O Si Si O O Si O O Si O O Si O Si O Si O Si O O O Si O O O O O Si Si O O O Si O O O O Si O O Si O O O O O Si O Si O Si Si Si O O O O Hf O O O Hf Hf O Hf O Hf Hf O O Hf O O O O Hf O O O O Hf Hf O O O Hf O O Hf O O O O Hf O Hf Hf O O Hf Hf Hf O O O O O O O O O Hf O O Hf Hf Hf Hf O O O O Hf O O O O O Al O O Al O O O O Gd Al O O O O O Al Gd Al Al", "tags": "00010101100101010011101101110001011110000001000010010101011110101100010112121211111222221212111212222222112122211212121121221211112122121122211111111111111111111111", "positions_angstrom": [[7.743, 0.365, 5.816], [9.655, 6.299, 8.435], [7.18, 1.645, 6.691], [8.793, 6.099, 11.351], [1.966, 5.513, 6.018], [2.903, 3.765, 10.024], [10.245, 7.582, 7.65], [2.357, 9.375, 10.596], [1.038, 10.231, 11.037], [6.762, 8.245, 5.621], [7.498, 1.3, 8.269], [9.368, 0.952, 10.255], [8.402, 5.485, 7.784], [7.172, 2.189, 11.024], [0.429, 5.288, 8.356], [7.444, -0.21, 13.869], [3.124, 0.401, 7.042], [3.268, 7.054, 7.78], [3.573, 7.175, 13.98], [3.637, 3.97, 11.449], [7.906, 4.69, 11.241], [9.973, 4.476, 6.064], [3.631, 6.854, 11.218], [4.351, 7.46, 12.548], [5.882, 6.712, 7.609], [3.712, 9.567, 15.914], [7.9, 7.015, 12.331], [7.192, 10.146, 10.394], [1.796, 0.036, 7.912], [5.55, 1.588, 6.492], [4.544, 6.226, 8.367], [3.641, 8.844, 14.402], [3.195, 3.532, 8.459], [9.057, 6.706, 9.863], [1.274, 2.819, 12.738], [8.403, 0.496, 12.678], [2.343, 0.035, 15.974], [1.057, 1.199, 8.807], [6.973, 10.341, 8.818], [4.412, 6.795, 5.482], [4.245, 4.676, 7.985], [9.366, 8.758, 5.63], [4.045, 2.17, 8.568], [3.127, 5.45, 11.82], [7.913, 9.271, 6.211], [8.308, 4.665, 6.387], [7.144, 5.593, 5.583], [2.264, 9.379, 8.958], [0.937, 1.644, 13.847], [2.872, 6.86, 6.202], [5.365, 10.351, 8.46], [4.611, 6.57, 9.956], [7.734, 9.245, 7.859], [2.35, 7.775, 10.89], [6.051, 6.814, 5.997], [0.682, 2.364, 11.301], [7.751, 3.126, 6.361], [8.026, 0.837, 11.116], [5.031, -0.092, 16.067], [3.573, 9.997, 11.469], [2.031, 6.716, 13.945], [1.903, 3.441, 7.447], [3.509, 8.522, 17.149], [0.908, 4.65, 6.924], [0.47, 4.043, 13.44], [6.871, 3.576, 11.825], [0.64, 10.018, 6.941], [0.274, 8.526, 6.45], [4.538, 0.976, 7.61], [0.458, 1.076, 10.329], [1.712, 7.989, 5.812], [7.608, 0.918, 15.061], [0.863, 0.179, 19.692], [2.291, 5.392, 21.5], [9.991, 1.938, 19.187], [10.264, 1.896, 21.294], [6.172, 7.137, 19.749], [2.292, 8.892, 21.503], [4.798, 1.91, 19.178], [2.253, 3.61, 17.745], [8.882, 0.118, 19.492], [10.06, 5.379, 19.167], [8.884, 3.698, 19.166], [3.758, 8.891, 22.9], [6.422, 0.148, 21.798], [7.537, 1.899, 21.501], [5.009, 5.397, 21.316], [6.422, 7.146, 21.799], [8.934, 7.155, 19.55], [5.052, 0.145, 23.273], [1.055, 8.873, 17.845], [7.868, 3.648, 23.317], [7.459, 7.286, 18.181], [3.377, 1.83, 17.797], [3.67, 3.656, 19.36], [7.534, 8.898, 21.504], [4.492, 6.321, 14.958], [3.757, 1.89, 22.9], [9.014, 1.896, 22.881], [10.306, 7.146, 23.248], [7.866, 0.149, 23.316], [10.263, 5.395, 21.293], [3.756, 5.391, 22.898], [5.009, 8.896, 21.317], [3.715, 1.079, 14.012], [2.056, 0.249, 18.065], [2.609, 7.14, 23.317], [0.84, 1.844, 17.709], [2.61, 3.641, 23.316], [5.053, 7.142, 23.274], [1.178, 0.141, 21.781], [6.152, 1.758, 17.618], [10.052, 8.896, 19.21], [1.177, 3.641, 21.779], [8.606, 1.733, 17.642], [2.609, 0.141, 23.321], [7.468, 3.399, 17.662], [9.014, 5.395, 22.881], [2.151, 7.05, 18.001], [0.896, 3.664, 19.585], [10.308, 3.643, 23.249], [0.948, 7.066, 19.645], [10.305, 0.146, 23.249], [5.053, 3.645, 23.275], [3.62, 7.178, 19.392], [5.01, 1.898, 21.318], [6.166, 0.179, 19.677], [6.21, 8.884, 17.852], [4.793, 8.839, 19.237], [6.054, 3.872, 16.121], [2.292, 1.89, 21.503], [4.75, 5.382, 19.152], [1.177, 7.142, 21.779], [9.013, 8.896, 22.881], [7.456, 0.072, 18.069], [7.536, 5.396, 21.502], [8.015, 8.904, 14.364], [0.842, 5.456, 17.593], [7.867, 7.146, 23.315], [6.422, 3.647, 21.799], [10.262, 8.896, 21.294], [8.797, 3.736, 15.914], [3.63, -0.048, 19.315], [8.62, 5.685, 17.547], [9.734, 6.356, 14.591], [5.77, 5.586, 15.85], [6.184, 3.699, 19.403], [2.463, 3.071, 15.815], [8.192, 7.242, 13.997], [8.677, 8.895, 17.663], [3.347, 5.388, 17.617], [5.936, 5.994, 17.568], [10.283, 6.027, 11.941], [9.094, 2.454, 14.25], [4.225, 10.173, 13.065], [7.327, 6.269, 15.245], [2.862, 3.059, 12.541], [5.94, -0.138, 13.307], [5.255, 3.854, 11.568], [7.194, 3.255, 13.384], [8.854, 5.461, 15.828], [5.521, 1.87, 15.213], [0.567, 5.842, 13.455], [2.31, 1.556, 14.976]]}, "run_times": ["melt and quench of 2 cells with the learned potential PET-MAD, 64 runs (164 atoms): 2,095 to 5,584 s each on 4 vCPUs (AMD EPYC, Intel Xeon).", "r²SCAN relaxation in VASP, 128 runs (164 atoms): 663 to 18,390 s each on 16 vCPUs (AMD EPYC, Intel Xeon).", "HSE06 single point in VASP, 4 runs (164 atoms): 1,049 to 1,639 s each on 16 vCPUs (AMD EPYC, Intel Xeon)."]}